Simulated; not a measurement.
{"formula": "KI", "space_group": "Fm-3m", "property": "the band gap as a Kohn–Sham gap plus an explicit derivative discontinuity", "method": {"name": "the GLLB-SC potential, starting from the crystal as relaxed in r²SCAN+rVV10", "program": "GPAW 26.7.0", "run_in": "GLLB-SC", "in_general": "Kuisma and colleagues' potential (2010) models exact exchange, and jumps when an electron is added. It runs self-consistently on the ground state's structure, in any antiferromagnetic order, without spin–orbit coupling. Against measured gaps (Tran and Blaha's list, 2017), at measured cells, ours err by 0.35 eV without bias for 29 common s–p semiconductors. They average 0.8 eV too high for 19 wide-gap insulators, and 0.9 too low for four copper(I) compounds. GPAW gives the levels and the discontinuity, and our own scripts find the band edges. Any check in JDFTx uses pseudopotentials from an atomic solver of our own, since it can't read GPAW's files."}, "values": {"band_gap_in_GLLB-SC_in_eV": 7.35, "excess_of_the_least_direct_gap_over_the_band_gap_in_GLLB-SC_in_eV": 0}, "structure": {"cell": {"a": 7.006}, "sites": [["K", "4a", 0, 0, 0], ["I", "4b", 0.5, 0.5, 0.5]], "relaxed_in": "r²SCAN+rVV10", "starting_structure": "a measured one from the Crystallography Open Database"}, "notes_on_the_results": {"notes": ["Band gap in GLLB-SC, by GPAW, on the structure that r²SCAN+rVV10 gave: 7.35 eV, direct, at Γ.", "The Kohn–Sham levels lie 4.90 eV apart, and the derivative discontinuity raises the empty ones by 2.45 eV.", "Band gap in r²SCAN+rVV10 itself, by our DFT code in the ground state: 4.58 eV, direct, at Γ."]}, "run_times": {"this_calculation": ["GPAW, GLLB-SC ground state and band-edge search (2 atoms, 5×5×5 k-mesh): 23 s on 16 vCPUs (AMD EPYC)."]}}